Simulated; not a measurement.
{"formula": "YCu2ScTe4", "space_group": "P2/m", "property": "Seebeck coefficient against doping and temperature", "of": {"carriers": "holes"}, "method": {"name": "Boltzmann equation at a constant relaxation time, on HSE06's bands with spin–orbit coupling, as our own script fitted them to its levels and r²SCAN's", "program": "The DFT code and BoltzTraP2 26.3.1", "known_error": "In our tests on five undoped semimetals at 300 K, it had the wrong sign in two, and missed the measured coefficients by 8 to 79 μV/K, while it gave another, Fe₂VAl, a false gap of about 1 eV. In later tests with the DFT code on ScAs and WSi₂, whose bands overlap by over 1 eV, it had the right signs, and missed their small coefficients by up to 7 μV/K. In our tests on 16 doped crystals with gaps under 1 eV in r²SCAN, it missed 66 measured coefficients by 20 μV/K in the median, and nine in ten by under 70."}, "notes": ["BoltzTraP2 interpolated the bands from 386 k-points that symmetry leaves distinct, and misses further points near the edges by about 1 meV.", "The undoped values hang on the gap, and the coefficient above all on the assumption that electrons and holes have the same relaxation time. At 300 K they hold only for a perfect crystal, since a real one's defects can outnumber so few carriers.", "Each mass is that of one parabolic band with as many holes and the same conductivity or Seebeck coefficient. Those are of the holes alone, and count the undoped crystal's own among them.", "The values without an axis are for grains of all orientations side by side. In so low a symmetry the axes are the conductivity's principal ones, which are found anew at each doping and temperature.", "While one sign of carrier conducts, the coefficient depends on how the relaxation time changes with energy, and not on its length. The second set of values has scattering in proportion to the density of states, which in doped crystals missed measurements by more, nearly always falling short, and sometimes had the wrong sign.", "Doping only moves the Fermi level in the static crystal's bands, which is crude at 10²¹ per cm³. Phonon drag and polarons are left out, and whether the crystal can be so doped or so heated isn't calculated.", "The remaining notes are on the crystal's structure and ground state.", "r²SCAN+rVV10 puts Cu's and Ag's filled d levels too high, so such a compound's gap is typically 0.6 to 1.1 eV too narrow, and can close.", "With spin–orbit coupling a gap in r²SCAN+rVV10 is usually too narrow, so it needn't be nearer the real one than the gap without."], "caution": "Some of these results are doubtful; see the notes after them.", "structure": {"cell": {"a": 6.823, "b": 4.247, "c": 7.403, "beta": 92.5}, "sites": [["Y", "1a", 0, 0, 0], ["Cu", "2m", 0.3754, 0, 0.3522], ["Sc", "1f", 0, 0.5, 0.5], ["Te", "2m", 0.245, 0, 0.6725], ["Te", "2n", 0.2621, 0.5, 0.1811]], "relaxed_in": "r²SCAN+rVV10", "starting_structure": "a calculated one, made by putting other elements into a structure from the Materials Project or the Crystallography Open Database and relaxing it with the learned potential PET-OMat"}, "values": {"net_doping_per_cm3": [1e+18, 1e+19, 1e+20, 1e+21], "seebeck_coefficient_microvolt_per_K": {"300 K": [349, 171, 71, null], "600 K": [446, 278, 128, null], "900 K": [191, 328, 174, null]}, "seebeck_coefficient_with_scattering_by_density_of_states_microvolt_per_K": {"300 K": [280, 108, 32, null], "600 K": [366, 194, 66, null], "900 K": [174, 242, 101, null]}, "seebeck_coefficient_by_axis_microvolt_per_K": {"best conducting": {"300 K": [344, 163, 57, null], "600 K": [434, 258, 108, null], "900 K": [231, 308, 152, null]}, "second": {"300 K": [353, 178, 81, null], "600 K": [467, 296, 142, null], "900 K": [236, 349, 189, null]}, "third": {"300 K": [361, 189, 91, null], "600 K": [454, 314, 154, null], "900 K": [71, 344, 199, null]}}, "conductivity_over_relaxation_time_1e18_per_ohm_m_s": {"300 K": [0.098, 0.92, 7.5, null], "600 K": [0.087, 0.82, 7.3, null], "900 K": [0.23, 0.79, 7.1, null]}, "conductivity_over_relaxation_time_by_axis_1e18_per_ohm_m_s": {"best conducting": {"300 K": [0.18, 1.7, 11, null], "600 K": [0.15, 1.4, 11, null], "900 K": [0.33, 1.2, 9.6, null]}, "second": {"300 K": [0.07, 0.66, 6.5, null], "600 K": [0.068, 0.65, 6.6, null], "900 K": [0.19, 0.68, 6.6, null]}, "third": {"300 K": [0.04, 0.39, 4.7, null], "600 K": [0.045, 0.43, 4.9, null], "900 K": [0.18, 0.49, 5.0, null]}}, "undoped_seebeck_coefficient_microvolt_per_K": {"300 K": 134, "600 K": 85, "900 K": 78}, "undoped_seebeck_coefficient_with_scattering_by_density_of_states_microvolt_per_K": {"300 K": 253, "600 K": 111, "900 K": 92}, "undoped_seebeck_coefficient_by_axis_microvolt_per_K": {"best conducting": {"300 K": 281, "600 K": 140, "900 K": 113}, "second": {"300 K": -282, "600 K": -98, "900 K": -25}, "third": {"300 K": 221, "600 K": 166, "900 K": 125}}, "undoped_conductivity_over_relaxation_time_1e18_per_ohm_m_s": {"300 K": 6.6e-05, "600 K": 0.022, "900 K": 0.21}, "undoped_conductivity_over_relaxation_time_by_axis_1e18_per_ohm_m_s": {"best conducting": {"300 K": 0.00011, "600 K": 0.034, "900 K": 0.29}, "second": {"300 K": 4.7e-05, "600 K": 0.017, "900 K": 0.17}, "third": {"300 K": 4.4e-05, "600 K": 0.016, "900 K": 0.17}}, "undoped_carriers_of_each_sign_per_cm3": {"300 K": 380000000000000.0, "600 K": 1.5e+17, "900 K": 1.6e+18}, "fermi_level_below_the_valence_band_top_eV": {"300 K": [-0.04, 0.04, 0.18, null], "600 K": [-0.14, -0.01, 0.16, null], "900 K": [-0.21, -0.09, 0.13, null]}, "conductivity_mass_in_electron_masses": {"300 K": [0.29, 0.31, 0.38, null], "600 K": [0.34, 0.34, 0.38, null], "900 K": [0.37, 0.37, 0.4, null]}, "seebeck_mass_in_electron_masses": {"300 K": [0.32, 0.34, 0.53, null], "600 K": [0.41, 0.43, 0.53, null], "900 K": [0.48, 0.49, 0.55, null]}, "highest_power_factor_over_relaxation_time_1e10_W_per_m_K2_s": {"300 K": 3.8, "600 K": 13, "900 K": 24}, "doping_at_that_power_factor_per_cm3": {"300 K": 1e+20, "600 K": 2e+20, "900 K": 3e+20}, "seebeck_coefficient_at_that_power_factor_microvolt_per_K": {"300 K": 66, "600 K": 104, "900 K": 120}, "with_a_coefficient_of_at_least_100_microvolt_per_K": {"highest_power_factor_over_relaxation_time_1e10_W_per_m_K2_s": {"300 K": 3.2}, "doping_at_that_power_factor_per_cm3": {"300 K": 4e+19}, "seebeck_coefficient_at_that_power_factor_microvolt_per_K": {"300 K": 101}}, "gap_of_these_bands_eV": 0.49}, "ground_state": {"method": "r²SCAN+rVV10", "program": "dft", "energy_above_hull_meV_per_atom": 29, "magnetic_order": "none"}, "notes_on_the_results": {"notes": ["The bands are r²SCAN's, corrected by a fit to HSE06's own levels at 38 k-points. Near the edges the fit misses a point that is left out of it by about 4 meV, on average.", "The bands have a gap of 0.49 eV, against a gap of 0.13 eV in r²SCAN with spin–orbit coupling. HSE06 was made self-consistent on a thin k-mesh, which can widen a narrow gap by about 0.05 eV.", "Within 0.3 eV of their top, the valence bands have maxima at Γ (one valley) and at Γ (one valley, 0.13 eV lower).", "The undoped crystal's own electrons and holes change the coefficient by 10 μV/K or more up to 10¹⁸ per cm³ at 600 K and up to 10¹⁹ at 900 K, and the second set's often at heavier doping and lower temperature too. Those values hang on the gap, and on giving electrons and holes the same relaxation time.", "A null Seebeck coefficient at one doping is where the Fermi level would lie over 0.5 eV beyond the gap, which wasn't calculated.", "The highest power factor is sought among the dopings of 10¹⁷ to 10²¹ per cm³ that give the coefficient the carriers' own sign, and leave the Fermi level within 0.5 eV of the gap. At 300 K its coefficient is under 100 μV/K in size, so the carriers' own conduction of heat would leave a poor thermoelectric."]}, "run_times": {"this_property": ["r²SCAN single point, 2 runs (8 atoms): 7 s (48 k-points) and 16 s (180 k-points) on 4 vCPUs (AMD EPYC).", "r²SCAN single point with band energies (8 atoms, 120 k-points, bands at 155 k-points): 9 s on 16 vCPUs (AMD EPYC).", "r²SCAN single point with band energies (8 atoms, 120 k-points, bands at 10 k-points): 13 s on 4 vCPUs (AMD EPYC).", "r²SCAN+SOC single point with band energies, 8 runs (8 atoms, 90 k-points): from 10 s (bands at 8 k-points) to 33 s (bands at 120 k-points) on 16 vCPUs, summing to 2.8 min.", "Gaussian-process model of a hybrid's correction to the bands, 3 runs: 1 s each on 4 vCPUs (Intel Xeon), summing to 3 s.", "HSE06+SOC single point with band energies, 2 runs (8 atoms, 18 k-points, light settings): 60 s (bands at 18 k-points) and 1.8 min (bands at 12 k-points) on 16 vCPUs.", "BoltzTraP2, band interpolation and Boltzmann transport (8 atoms, 7 bands, 386 irreducible k-points): 21 s on 4 vCPUs (Intel Xeon).", "BoltzTraP2, band interpolation and search for valleys (8 atoms, 7 bands, 386 irreducible k-points): 16 s on 4 vCPUs (Intel Xeon).", "Together these used 98 vCPU-minutes."]}}